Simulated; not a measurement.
{"formula": "K3CrPu2Te6", "space_group": "C2/m", "property": "band gap", "method": {"name": "HSE06, without phonons or spin–orbit coupling", "program": "dft", "known_error": "We have no test on such magnets, and in our tests on four magnetic dioxides of actinides HSE06 missed the measured gap by 0.3 eV on average."}, "notes": ["The least direct gap is taken within one spin.", "Spin–orbit coupling, which is left out, splits the 5f bands of plutonium, and may change this gap markedly.", "HSE06's band edges were sought on its k-mesh, at points where the ground state's bands lie at or near their edges, and where its own levels pointed to a narrower gap. So a place that symmetry doesn't fix is usually taken from those bands, and is only rough.", "HSE06 can open a false gap in a magnetic chalcogenide, pnictide or intermetallic compound of V, Cr, Fe, Co or Ni that is really a metal, or make a real gap far too wide: in one of our tests three times the measured one.", "HSE06 with spin–orbit coupling isn't set up here for magnets.", "Coordinates of k are in the reciprocal axes of the conventional cell.", "The remaining notes are on the crystal's structure and ground state.", "A partly filled 5f shell has several states in r²SCAN, and a calculation can end in one that is up to 0.1 eV per atom above the lowest, with another gap and another ranking of the magnetic orders.", "r²SCAN+rVV10 can choose the wrong magnetic order, or give one to a crystal that really has none."], "caution": "The crystal's structure or ground state is in some doubt; see the notes after the results.", "values": {"band_gap_eV": 0.87, "gap_type": "indirect", "valence_top_at": "Γ", "conduction_bottom_at": "near k = (0.6, 0, −0.28)", "least_direct_gap_eV": 1.02, "least_direct_gap_at": "Γ", "band_gap_with_spin_orbit_eV": null}, "structure": {"cell": {"a": 7.636, "b": 13.443, "c": 8.425, "beta": 108.11}, "sites": [["K", "2a", 0, 0, 0], ["K", "4g", 0, 0.3241, 0], ["Cr", "2d", 0, 0.5, 0.5], ["Pu", "4h", 0, 0.1647, 0.5], ["Te", "4i", 0.2638, 0, 0.7072], ["Te", "8j", 0.2192, 0.3472, 0.7013]], "relaxed_in": "r²SCAN+rVV10", "starting_structure": "a calculated one from the Alexandria database"}, "ground_state": {"method": "r²SCAN+rVV10", "program": "dft", "energy_above_hull_meV_per_atom": 41, "band_gap_eV": 0.17, "band_gap_with_spin_orbit_eV": 0.0, "magnetic_order": "ferromagnetic", "kind_of_order_is_decided_in_this_method": false}, "notes_on_the_results": {"notes": ["Both edges belong to the majority spin.", "The remaining notes are on the crystal's structure and ground state.", "The ground state's moments on plutonium are the spins alone, without the orbital moments that spin–orbit coupling brings. The real moments on plutonium, and their order, may be quite different, or they may vanish.", "The magnetic order is undecided, since the states that were compared may fill their orbitals differently.", "The gap depends on the magnetic order: on the k-points of the final runs in r²SCAN+rVV10, an order with opposed spins at +11.3 meV per Cr or Pu atom has a gap about 0.3 eV wider than the given order's.", "Calculated moments can open a gap as narrow as this crystal's in one that is really a metal, as r²SCAN's do in TaSe₂, though a real gap may also be wider."]}, "run_times": {"this_property": ["HSE06 single point with band energies, 2 runs (12 atoms, 3×3×3 k-mesh, bands at 7 k-points, spin-polarised): 15 to 27 min each on 16 vCPUs (Intel Xeon).", "PBEsol+U single point, 6 runs (12 atoms, 8 k-points, spin-polarised): 26 to 47 s each on 4 vCPUs (Intel Xeon), summing to 3.2 min.", "PBEsol+U search for the lowest filling of the orbitals (12 atoms, 8 k-points, spin-polarised, light settings): 8.6 min on 4 vCPUs (Intel Xeon).", "Together these used 12 vCPU-hours."]}}